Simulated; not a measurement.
{"formula": "Cs2TlIrCl6", "space_group": "Fm-3m", "property": "refractive index and optical absorption", "method": {"name": "r²SCAN with spin–orbit coupling, by independent particles, with the shift that would give HSE06's gap without the coupling, and without excitons, local fields or phonons", "program": "dft", "known_error": "In our tests it missed 15 measured gaps of compounds of Tl, Pb or Bi by 0.4 eV on average, mostly too low, and eight refractive indices were 4% too high."}, "notes": ["Each transition is smeared by 0.1 eV, which limits how well an onset is placed.", "If this gap lies between the filled and the empty d levels of Ir, excitations within that shell can absorb light far below it.", "In our tests on five halides of Tl or Pb, HSE06's gap with the coupling was 0.4 to 1.0 eV narrower than the measured one.", "The remaining notes are on the crystal's structure and ground state.", "In our tests on compounds of Rh, Ir, Pd, Pt or Au with oxygen or a halogen, the gap in r²SCAN+rVV10 was typically 30 to 50% narrower than HSE06's, which may itself be too wide.", "With spin–orbit coupling a gap in r²SCAN+rVV10 is usually too narrow, so it needn't be nearer the real one than the gap without."], "values": {"refractive_index_at_long_wavelengths": 1.98, "electronic_permittivity": 3.92, "refractive_index_at_589_nm": 2.06, "abbe_number": 15, "onset_of_direct_absorption_at_1_per_μm_eV": 3.46, "onset_above_band_gap_eV": 0.64, "onset_of_direct_absorption_at_10_per_μm_eV": 4.06, "direct_absorption_at_589_nm_per_μm": 0, "efficiency_of_an_ideal_solar_cell_0.5_μm_thick_by_direct_absorption_percent": 3.0}, "structure": {"cell": {"a": 10.602}, "sites": [["Cs", "8c", 0.25, 0.25, 0.25], ["Tl", "4a", 0, 0, 0], ["Ir", "4b", 0.5, 0.5, 0.5], ["Cl", "24e", 0.278, 0, 0]], "relaxed_in": "r²SCAN+rVV10", "starting_structure": "a calculated one from the Open Quantum Materials Database"}, "ground_state": {"method": "r²SCAN+rVV10", "program": "dft", "energy_above_hull_meV_per_atom": 0, "magnetic_order": "none"}, "notes_on_the_results": {"notes": ["Every transition is moved up by 1.11 eV, which without the coupling would make the least direct gap 3.28 eV, as in HSE06. The coupling narrows r²SCAN's least direct gap by 0.36 eV, to 1.82 eV, which the shift makes 2.92 eV. It narrows r²SCAN's band gap by 0.36 eV, and the same change turns the 3.18 eV in HSE06 into 2.82 eV.", "Direct absorption that is under 1 per μm, but can still matter in a thick piece, begins at the least direct gap of 2.92 eV.", "Up to 10 eV, the mean ε₂, smoothed by 0.1 eV, has peaks of 5.0 at 4.8 eV and 2.8 at 7.3 eV.", "Sunlight (AM1.5G) offers 2.9 mA/cm² above the band gap of 2.82 eV, of which a film 500 nm thick on a mirror, with no reflection at its front, absorbs 1.3 by direct transitions. With only the radiative loss of a perfect absorber with that gap, a film's efficiency would be 3.0%.", "Without the coupling, by the same functional and shift, absorption would reach 1 per μm at 3.32 eV, which is 0.14 eV above its band gap of 3.18 eV; the index at 589 nm would be 2.05; the Abbe number would be 16.0; a film's efficiency would be 1.7%."]}, "run_times": {"this_property": ["r²SCAN single point, 2 runs (10 atoms): 5 s (3×3×3 k-mesh) and 7 s (5×5×5 k-mesh) on 4 vCPUs.", "r²SCAN single point with band energies, 3 runs (10 atoms, 3×3×3 k-mesh): from 6 s (bands at 11 k-points) to 15 s (bands at 15 k-points) on 4 vCPUs (Intel Xeon), summing to 30 s.", "HSE06 single point with band energies (10 atoms, 3×3×3 k-mesh, bands at 5 k-points): 9 s on 16 vCPUs (AMD EPYC).", "r²SCAN+SOC single point with band energies (10 atoms, 3×3×3 k-mesh, with a search for the band edges over many further k-points): 11 s on 16 vCPUs (Intel Xeon).", "r²SCAN+SOC single point with independent-particle optics (10 atoms, 4×4×4 k-mesh, 24×24×24 k-mesh for the optics, 206 bands): 5.5 min on 16 vCPUs (AMD EPYC).", "r²SCAN single point with independent-particle optics (10 atoms, 4×4×4 k-mesh, 24×24×24 k-mesh for the optics, 103 bands): 96 s on 16 vCPUs (Intel Xeon).", "r²SCAN single point with independent-particle optics (10 atoms, 4×4×4 k-mesh, 103 bands, k·p interpolation between the k-points): 45 s on 4 vCPUs (Intel Xeon).", "Together these used 2.1 vCPU-hours."]}}